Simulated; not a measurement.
{"formula": "La5Cu4Ag", "space_group": "P4/mmm", "property": "orbital make-up of the electronic states", "method": {"name": "r²SCAN, with Löwdin's projections of the states", "program": "our DFT code", "known_error": "In our tests on 61 crystals, our DFT code and VASP agreed within 0.05 eV on a centre and 1 point on a share nine times in ten, but another choice of orbitals often changes a share by 10 to 60% of itself, and typically moves a centre by 0.1 eV, or by 0.3 for an early metal's d and 0.7 for a metal's p."}, "notes": ["Our DFT code projects the states on free atoms' orbitals, made orthogonal by Löwdin's method, and our own script averages over energy, so counts and shares are approximate.", "A shell's centre is the mean energy of the middle 80% of its filled states, over all its element's atoms, and its marks are the means around their 10% and 90% points. Its count includes its share of the bonds, so a formally empty shell has one too.", "Energies are from the Fermi level, and states are counted down to −12 eV, or −17 for La 5d. A shell may have gaps between its marks, so its centre is a mean and needn't be a level. Weight in a distant band can pull a mark far out, and the centre too.", "Densities of states are of both spins, and are converged to about 5%, except beside narrow peaks and in dips. Those at the Fermi level are averaged over about 0.1 eV, so beside a steep edge they take in its tail.", "The rest of the states lies in shells that aren't named, such as most elements' outer s, or in no orbital, as between the atoms. Most metals' empty p shells aren't projected on, so their neighbours' counts and shares take in part of that weight.", "The d shell of La is wide enough to take in part of the neighbours' states, so its weight in the filled states and at the Fermi level can be too high.", "The f shell of La is empty in the free atom, so its count is mixed in from other states, and its weight in the filled states and at the Fermi level depends much on the projection."], "structure": {"cell": {"a": 3.666, "c": 18.539}, "sites": [["La", "1a", 0, 0, 0], ["La", "2g", 0, 0, 0.1959], ["La", "2g", 0, 0, 0.3901], ["Cu", "2h", 0.5, 0.5, 0.0983], ["Cu", "2h", 0.5, 0.5, 0.2943], ["Ag", "1d", 0.5, 0.5, 0.5]], "relaxed_in": "r²SCAN", "starting_structure": "a calculated one from the Alexandria database"}, "values": {"filled_shells": {"La 5d": {"electrons_per_atom": 2.4, "centre_eV": -1.84, "lower_mark_eV": -3.9, "upper_mark_eV": -0.2}, "La 4f": {"electrons_per_atom": 0.2, "centre_eV": -1.41, "lower_mark_eV": -3.5, "upper_mark_eV": -0.1}, "Cu 3d": {"electrons_per_atom": 9.7, "centre_eV": -3.03, "lower_mark_eV": -3.4, "upper_mark_eV": -2.6}, "Ag 4d": {"electrons_per_atom": 9.7, "centre_eV": -5.1, "lower_mark_eV": -5.3, "upper_mark_eV": -4.7}}, "states_at_the_fermi_level_per_eV_per_atom": 0.75, "mean_states_per_eV_per_atom_in_ranges_from_the_fermi_level": {"−1.5 to 0 eV": 0.63, "−0.3 to 0 eV": 0.83, "0 to 0.3 eV": 1.03, "0 to 1.5 eV": 1.1}, "shares_at_the_fermi_level_percent": {"La 5d": 64, "La 4f": 8, "Cu 3d": 6, "Ag 4d": 1, "the rest": 21}, "states_at_the_fermi_level_per_eV_per_atom_of_its_element": {"La 5d": 0.96, "La 4f": 0.12, "Cu 3d": 0.11, "Ag 4d": 0.063}}, "ground_state": {"method": "r²SCAN", "program": "our DFT code", "energy_above_hull_meV_per_atom": 44, "magnetic_order": "none"}, "notes_on_the_results": {"notes": ["Within 1.5 eV of the Fermi level the density of states, per eV and atom and averaged over about 0.1 eV, is highest (1.86) at the upper end of that range. Within 1.5 eV of the Fermi level it is lowest (0.21) at the lower end of that range."]}, "run_times": {"this_property": ["Our DFT code, r²SCAN single point with density of states (10 atoms, 300 k-points, 1,296-point k-mesh for the density of states): 35 s on 16 vCPUs (AMD EPYC)."]}}